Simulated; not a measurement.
{"formula": "C14H19NO2", "space_group": "P2_1", "property": "orbital make-up of the electronic states", "method": {"name": "r²SCAN+rVV10, with Löwdin's projections of the states", "program": "our DFT code", "known_error": "In our tests on 61 crystals, our DFT code and VASP agreed within 0.05 eV on a centre and 1 point on a share nine times in ten, but another choice of orbitals often changes a share by 10 to 60% of itself, and typically moves a centre by 0.1 eV, or by 0.3 for an early metal's d and 0.7 for a metal's p."}, "notes": ["Our DFT code projects the states on free atoms' orbitals, made orthogonal by Löwdin's method, and our own script averages over energy, so counts and shares are approximate.", "A shell's centre is the mean energy of the middle 80% of its filled states, over all its element's atoms, and its marks are the means around their 10% and 90% points. Its count includes its share of the bonds, so a formally empty shell has one too.", "Energies are from the valence-band top, and states are counted down to −12 eV. A shell may have gaps between its marks, so its centre is a mean and needn't be a level. Weight in a distant band can pull a mark far out, and the centre too.", "The shares of the highest filled and the lowest empty state are means over any states that are degenerate with them. Those within 0.3 eV can differ, since a flatter band nearby can outweigh that state.", "The rest of the states lies in shells that aren't named, such as most elements' outer s, or in no orbital, as between the atoms.", "The remaining notes are on the crystal's structure and ground state.", "In a crystal of molecules, the gap in r²SCAN+rVV10 was typically 35 to 45% narrower than by G₀W₀ in our tests."], "caution": "Some of these results are doubtful; see the notes after them.", "structure": {"cell": {"a": 6.187, "b": 11.095, "c": 8.376, "beta": 89.7}, "sites": [["C", "2a", 0.0443, 0, 0.1249], ["C", "2a", 0.0461, 0.8476, 0.3561], ["C", "2a", 0.027, 0.3091, 0.3037], ["C", "2a", 0.0614, 0.9304, 0.6369], ["C", "2a", 0.0894, 0.4283, 0.7538], ["C", "2a", 0.1243, 0.5199, 0.3681], ["C", "2a", 0.1835, 0.9089, 0.4819], ["C", "2a", 0.1739, 0.2511, 0.4244], ["C", "2a", 0.226, 0.3288, 0.8379], ["C", "2a", 0.2327, 0.5146, 0.6658], ["C", "2a", 0.2461, 0.5504, 0.5125], ["C", "2a", 0.2825, 0.2412, 0.7024], ["C", "2a", 0.4224, 0.3694, 0.9318], ["C", "2a", 0.4637, 0.764, 0.9873], ["H", "2a", 0.0599, 0.5534, 0.9527], ["H", "2a", 0.1087, 0.7482, 0.7185], ["H", "2a", 0.1184, 0.3189, 0.1929], ["H", "2a", 0.1354, 0.9382, 0.0486], ["H", "2a", 0.1574, 0.0606, 0.1843], ["H", "2a", 0.1518, 0.7934, 0.2785], ["H", "2a", 0.1129, 0.2834, 0.9197], ["H", "2a", 0.1719, 0.9649, 0.7277], ["H", "2a", 0.2485, 0.993, 0.4333], ["H", "2a", 0.2793, 0.1471, 0.7407], ["H", "2a", 0.3222, 0.8516, 0.5102], ["H", "2a", 0.3478, 0.5598, 0.7436], ["H", "2a", 0.326, 0.7957, 0.9177], ["H", "2a", 0.3717, 0.6162, 0.4871], ["H", "2a", 0.3738, 0.4366, 0.021], ["H", "2a", 0.4026, 0.6988, 0.0743], ["H", "2a", 0.443, 0.2591, 0.6526], ["H", "2a", 0.4287, 0.2174, 0.0962], ["H", "2a", 0.4647, 0.9144, 0.1497], ["O", "2a", 0.1798, 0.5677, 0.242], ["O", "2a", 0.3367, 0.1943, 0.3835], ["N", "2a", 0.1204, 0.2655, 0.5795]], "relaxed_in": "r²SCAN+rVV10", "starting_structure": "a measured one from the Crystallography Open Database"}, "values": {"filled_shells": {"C 2p": {"electrons_per_atom": 2.9, "centre_eV": -4.55, "lower_mark_eV": -8.8, "upper_mark_eV": -1.7}, "H 1s": {"electrons_per_atom": 0.7, "centre_eV": -4.77, "lower_mark_eV": -9.9, "upper_mark_eV": -2.0}, "O 2p": {"electrons_per_atom": 4.6, "centre_eV": -2.66, "lower_mark_eV": -6.2, "upper_mark_eV": -0.1}, "N 2p": {"electrons_per_atom": 3.4, "centre_eV": -4.52, "lower_mark_eV": -10.2, "upper_mark_eV": -0.1}}, "shares_within_0.3_eV_of_the_valence_band_top_percent": {"O 2p": 54, "C 2p": 19, "N 2p": 16, "H 1s": 6, "the rest": 4}, "shares_within_0.3_eV_of_the_conduction_band_bottom_percent": {"C 2p": 71, "O 2p": 21, "H 1s": 3, "the rest": 5}, "shares_of_the_highest_filled_state_percent": {"O 2p": 39, "N 2p": 27, "C 2p": 22, "H 1s": 10, "the rest": 2}, "shares_of_the_lowest_empty_state_percent": {"C 2p": 69, "O 2p": 22, "H 1s": 3, "N 2p": 1, "the rest": 5}}, "ground_state": {"method": "r²SCAN+rVV10", "program": "our DFT code", "energy_above_hull_meV_per_atom": 138, "magnetic_order": "none"}, "notes_on_the_results": {"notes": ["What a shell has below the lowest energy that is counted, as in the 2s bands of N, O and F, is left out, so its count can be short. That limit may run through a band here, so the marks and centres of N 2p may depend on it.", "The remaining notes are on the crystal's structure and ground state.", "Its volume ends 8% smaller than in the measured structure from which it began. The calculation leaves out thermal and zero-point expansion."]}, "run_times": {"this_property": ["Our DFT code, r²SCAN+rVV10 single point with density of states (72 atoms, 36 k-points, 315-point k-mesh for the density of states): 92 s on 16 vCPUs (AMD EPYC)."]}}